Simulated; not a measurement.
{"material": "amorphous SiO₂/largely crystalline HfO₂ with an oxide layer of 75% Tl and 25% Al", "family": "dipole layers between amorphous silica and largely crystalline hafnia", "design": {"dopant": "Al", "codopant": "Tl", "share": 75}, "added_cations_1e14_per_cm2": {"Al": 1.81, "Tl": 5.44}, "method": "Learned potentials made this structure. NEP89 quenched the two films, and PET-MAD relaxed them, and then, with every mass set to 25 u, melted the middle of the stack at 5000 K, held it at 3200 K for 4.5 ps, cooled it to 1400 K in 9 ps and then to 100 K, and relaxed it. r²SCAN at 500 eV (PAW, Γ point, dipole correction) then relaxed it for up to 12 steps, towards 0.12 eV/Å. Atoms tagged 0 stayed where the potentials put them, and those tagged 2 moved as one body. The undoped stacks' and crystalline oxides' values were calculated beforehand in the DFT code, with the same PAW files. A threshold shift is the vacuum step of a blank, which is the same stack with a layer of HfO₂, less this stack's.", "check_against_measurements": "This method missed its check: for six elements, differences between mean shifts were 0.32 V off, where 0.25 was allowed and predicting no change gives 0.44. That supports a large change's direction, and not its size. The other quantities are unchecked. Measured with Al alone, in other stacks: +40 mV for each 10¹⁴/cm² (Suarez-Segovia et al., IEEE Electron Device Letters), and +0.12 V for 0.56 nm of its oxide (Zheng et al., IEEE Transactions on Electron Devices, 2022). No measured shift was compared for Tl.", "limits": "There is no silicon channel, gate metal or fixed charge, and the layer was put at the interface by hand. The potentials have no explicit long-range electrostatics. PET-MAD's energies favour large dipoles more than r²SCAN's do, so it probably exaggerates differences between layers. The slab's free faces can set its gap. The melt's height is fixed by an assumed volume for each oxide, which the added thickness mostly repeats.", "note": "This is one small glass. Its step scatters from glass to glass by 0.6 to 1.2 V, depending on the layer, so only the mean of many is a prediction. A state's shares are as the DFT code divides it among the atoms, and another division would give other shares.", "zero_of_the_shifts": "The blank only adds HfO₂ to HfO₂, which should shift nothing, yet its vacuum step lies 0.26 ± 0.05 V from that of the stack with no layer, for an unknown cause. So the zero of these shifts is unsure by about that much, and those from the blank were mostly more negative than the measured ones.", "threshold_shift_of_all_cells_V": {"mean": -1.077, "standard_error": 0.091, "cells": 123, "mean_from_the_stack_with_no_layer": -0.815}, "r2SCAN": {"vacuum_step_hafnia_less_silica_eV": -0.233, "slab_gap_eV": 3.522, "highest_filled_state_shares": {"O": 0.8, "Si": 0.0, "Hf": 0.02, "Tl": 0.16, "Al": 0.01}, "lowest_empty_state_shares": {"O": 0.33, "Si": 0.01, "Hf": 0.05, "Tl": 0.61, "Al": 0.01}, "threshold_shift_V": -1.444, "largest_force_left_eV_per_angstrom": 0.084, "dopants": {"Al": {"effective_coordination_number": 4.38, "oxygen_bond_angstrom": 1.81, "share_of_its_oxygens_on_Si": 0.0, "share_of_its_oxygens_on_Hf": 1.0}, "Tl": {"effective_coordination_number": 2.68, "oxygen_bond_angstrom": 2.564, "share_of_its_oxygens_on_Si": 0.41, "share_of_its_oxygens_on_Hf": 0.65}}, "Si_O_Si_bridges": 46, "oxygens_on_one_Si": 4, "O_O_bonds": 0}, "structure_from_the_learned_potentials": {"cell_angstrom": [10.5, 10.5, 29.0], "elements": "O O O O Si O O Si Si Si O O Si O O O O Si Si O O O O O Si Si O Si O O O O O Si Si Si O Si Si Si Si O O O O O O Si O O O O O O O O O O Si Si Si O O Si O O Si O O O Si O O O Hf O O Hf O O O Hf O O Hf O Hf Hf O O O O Hf Hf Hf O O O Hf Hf O O O O O O O Hf Hf Hf Hf O O Hf Hf O O O O Hf O O Hf Hf O Hf O Hf O O O Hf O O O O O O Hf O O O O O Tl Tl O Tl O O Al Al O Tl Tl O Tl O", "tags": "01001011111001110110111010011010100000000111001001101010000100000110111021211212122221222112111221122222221111111222111112112112121212122222121111111111111111", "positions_angstrom": [[6.782, 2.084, 7.508], [9.478, 8.437, 10.542], [2.41, 1.189, 8.305], [6.141, 0.869, 5.268], [1.591, 6.69, 12.168], [6.708, 7.78, 6.536], [5.488, 7.26, 12.429], [10.361, 0.762, 11.504], [0.048, 5.187, 9.821], [7.098, 6.958, 12.176], [2.171, 3.288, 12.055], [4.824, 8.987, 5.389], [7.979, 6.825, 6.954], [4.746, 2.343, 11.96], [4.716, 6.082, 9.993], [1.164, 5.972, 10.734], [10.348, 5.186, 8.19], [2.454, 0.324, 9.708], [8.544, 7.321, 9.842], [9.706, 1.882, 7.91], [1.302, 0.687, 10.783], [7.38, 5.449, 12.552], [9.13, 5.861, 10.237], [5.014, 4.557, 7.705], [5.193, 0.938, 11.175], [10.426, 5.354, 6.574], [1.465, 5.712, 6.122], [0.535, 3.456, 12.081], [2.202, 9.286, 9.283], [2.702, 5.34, 8.4], [0.068, 3.711, 10.5], [10.083, 3.88, 6.018], [10.358, 2.035, 12.469], [9.359, 0.531, 8.744], [7.016, 2.098, 5.895], [4.957, 0.007, 5.996], [5.346, 5.989, 5.446], [6.513, 0.741, 8.365], [1.21, 9.049, 8.028], [5.143, 7.518, 6.056], [9.977, 2.309, 6.364], [7.119, 7.319, 10.564], [8.222, 7.981, 12.844], [1.937, 5.96, 13.548], [9.336, 6.486, 6.079], [7.905, 10.429, 8.383], [3.814, 0.401, 10.508], [2.366, 6.455, 7.273], [0.948, 1.643, 6.029], [5.811, 10.447, 12.219], [6.125, 1.232, 9.856], [7.331, 5.355, 7.144], [0.436, 7.747, 12.59], [8.602, 1.874, 5.555], [3.833, 3.614, 9.95], [1.222, 7.476, 7.818], [6.362, 3.542, 5.495], [3.753, 7.246, 6.919], [2.174, 0.802, 6.709], [4.376, 6.413, 11.576], [5.979, 4.816, 6.424], [10.334, 9.829, 8.303], [5.356, 10.391, 7.594], [4.13, 4.898, 9.021], [1.809, 9.721, 6.681], [3.043, 7.334, 11.716], [3.697, 3.521, 11.58], [3.577, 0.885, 5.888], [9.296, 0.914, 10.304], [4.218, 4.921, 12.217], [9.601, 8.536, 12.164], [8.545, 7.534, 8.274], [7.655, 5.607, 21.906], [4.383, 4.481, 18.024], [2.403, 6.726, 22.202], [4.304, 6.956, 18.117], [7.535, 9.723, 17.834], [9.405, 1.475, 22.203], [9.455, 9.569, 19.72], [7.653, 8.134, 21.714], [10.4, 4.472, 13.136], [4.153, 4.143, 23.302], [4.145, 2.886, 21.719], [5.903, 8.099, 23.665], [2.403, 1.478, 22.204], [6.154, 0.458, 16.16], [5.905, 6.725, 22.197], [4.152, 9.392, 23.3], [2.406, 5.292, 23.732], [1.85, 0.274, 16.966], [1.3, 2.989, 15.129], [0.65, 8.133, 21.716], [7.786, 8.474, 19.533], [0.549, 1.522, 16.206], [4.225, 3.067, 19.566], [5.906, 5.291, 23.726], [0.651, 2.884, 21.721], [7.563, 7.056, 17.982], [5.81, 0.373, 18.384], [5.904, 1.475, 22.202], [9.404, 2.848, 23.674], [2.401, 8.1, 23.672], [5.903, 0.039, 23.729], [2.404, 0.041, 23.73], [4.153, 0.36, 21.91], [7.653, 2.883, 21.718], [5.949, 4.177, 19.955], [9.475, 5.994, 17.942], [7.629, 2.939, 19.56], [0.759, 3.088, 19.601], [4.117, 8.342, 19.569], [2.123, 5.635, 16.454], [7.398, 1.826, 17.931], [0.653, 9.388, 23.301], [7.654, 9.388, 23.299], [9.404, 0.038, 23.73], [9.791, 5.48, 15.984], [2.274, 9.507, 19.527], [5.911, 6.93, 20.113], [0.536, 8.436, 19.646], [9.362, 6.965, 20.005], [7.654, 0.358, 21.912], [0.966, 4.921, 14.999], [6.042, 5.673, 18.609], [9.403, 8.097, 23.668], [2.63, 5.647, 18.357], [2.406, 6.982, 19.98], [7.655, 4.141, 23.299], [5.907, 1.66, 20.051], [9.403, 5.29, 23.728], [4.143, 1.679, 18.079], [0.654, 4.14, 23.305], [2.348, 1.652, 19.883], [5.902, 2.851, 23.67], [5.938, 9.428, 19.833], [0.654, 0.357, 21.911], [0.656, 5.605, 21.912], [2.402, 2.85, 23.675], [9.406, 6.724, 22.199], [4.145, 8.135, 21.716], [9.429, 2.234, 20.111], [4.153, 5.609, 21.911], [0.464, 4.939, 18.761], [0.331, 7.572, 17.856], [7.445, 3.804, 10.691], [4.653, 2.328, 15.572], [0.293, 2.435, 17.826], [4.194, 9.477, 13.488], [7.947, 4.595, 18.431], [9.288, 0.753, 15.799], [2.792, 0.398, 18.463], [7.854, 0.605, 16.702], [4.187, 9.698, 18.02], [1.536, 8.346, 15.84], [8.117, 4.078, 14.408], [9.93, 10.07, 12.499], [6.154, 8.412, 16.019], [2.565, 4.178, 19.778]]}, "structure_after_r2SCAN": {"cell_angstrom": [10.5, 10.5, 29.0], "elements": "O O O O Si O O Si Si Si O O Si O O O O Si Si O O O O O Si Si O Si O O O O O Si Si Si O Si Si Si Si O O O O O O Si O O O O O O O O O O Si Si Si O O Si O O Si O O O Si O O O Hf O O Hf O O O Hf O O Hf O Hf Hf O O O O Hf Hf Hf O O O Hf Hf O O O O O O O Hf Hf Hf Hf O O Hf Hf O O O O Hf O O Hf Hf O Hf O Hf O O O Hf O O O O O O Hf O O O O O Tl Tl O Tl O O Al Al O Tl Tl O Tl O", "tags": "01001011111001110110111010011010100000000111001001101010000100000110111021211212122221222112111221122222221111111222111112112112121212122222121111111111111111", "positions_angstrom": [[6.782, 2.084, 7.508], [9.499, 8.426, 10.524], [2.41, 1.189, 8.305], [6.141, 0.869, 5.268], [1.653, 6.716, 12.095], [6.708, 7.78, 6.536], [5.529, 7.241, 12.422], [10.371, 0.754, 11.494], [0.074, 5.181, 9.813], [7.136, 6.933, 12.185], [2.232, 3.244, 12.004], [4.824, 8.987, 5.389], [7.979, 6.825, 6.954], [4.804, 2.346, 11.943], [4.739, 6.088, 9.962], [1.201, 5.991, 10.677], [10.348, 5.186, 8.19], [2.471, 0.317, 9.708], [8.567, 7.301, 9.842], [9.706, 1.882, 7.91], [1.301, 0.669, 10.76], [7.438, 5.442, 12.603], [9.157, 5.843, 10.241], [5.014, 4.557, 7.705], [5.211, 0.926, 11.173], [10.426, 5.354, 6.574], [1.465, 5.712, 6.122], [0.607, 3.433, 12.045], [2.225, 9.284, 9.263], [2.702, 5.34, 8.4], [0.131, 3.7, 10.469], [10.083, 3.88, 6.018], [10.385, 2.037, 12.44], [9.359, 0.531, 8.744], [7.016, 2.098, 5.895], [4.957, 0.007, 5.996], [5.346, 5.989, 5.446], [6.513, 0.741, 8.365], [1.21, 9.049, 8.028], [5.143, 7.518, 6.056], [9.977, 2.309, 6.364], [7.149, 7.284, 10.57], [8.261, 7.973, 12.832], [2.064, 5.966, 13.441], [9.336, 6.486, 6.079], [7.905, 10.429, 8.383], [3.821, 0.41, 10.518], [2.366, 6.455, 7.273], [0.948, 1.643, 6.029], [5.881, 10.447, 12.191], [6.122, 1.232, 9.844], [7.331, 5.355, 7.144], [0.48, 7.738, 12.547], [8.602, 1.874, 5.555], [3.858, 3.602, 9.927], [1.222, 7.476, 7.818], [6.362, 3.542, 5.495], [3.753, 7.246, 6.919], [2.174, 0.802, 6.709], [4.408, 6.432, 11.548], [5.979, 4.816, 6.424], [10.334, 9.829, 8.303], [5.356, 10.391, 7.594], [4.13, 4.898, 9.021], [1.809, 9.721, 6.681], [3.09, 7.372, 11.633], [3.753, 3.515, 11.557], [3.577, 0.885, 5.888], [9.295, 0.912, 10.302], [4.26, 4.928, 12.171], [9.637, 8.525, 12.146], [8.545, 7.534, 8.274], [8.097, 5.461, 21.701], [4.828, 4.322, 17.806], [2.845, 6.58, 21.997], [4.743, 6.804, 17.922], [7.983, 9.565, 17.614], [9.847, 1.329, 21.998], [9.884, 9.428, 19.535], [8.094, 7.987, 21.508], [10.517, 4.473, 13.094], [4.595, 3.996, 23.097], [4.586, 2.74, 21.514], [6.345, 7.953, 23.46], [2.844, 1.331, 21.999], [6.588, 0.309, 15.952], [6.347, 6.579, 21.992], [4.594, 9.246, 23.095], [2.848, 5.146, 23.527], [2.318, 0.166, 16.714], [1.615, 2.884, 14.887], [1.092, 7.987, 21.511], [8.216, 8.337, 19.349], [0.975, 1.391, 16.002], [4.664, 2.918, 19.362], [6.348, 5.145, 23.521], [1.093, 2.737, 21.516], [7.984, 6.912, 17.797], [6.248, 0.221, 18.168], [6.346, 1.329, 21.997], [9.846, 2.702, 23.469], [2.842, 7.953, 23.467], [6.345, -0.107, 23.524], [2.846, -0.105, 23.525], [4.594, 0.214, 21.705], [8.094, 2.737, 21.513], [6.377, 4.027, 19.766], [9.902, 5.854, 17.834], [8.068, 2.776, 19.361], [1.202, 2.931, 19.405], [4.551, 8.195, 19.363], [2.494, 5.495, 16.279], [7.843, 1.686, 17.708], [1.095, 9.242, 23.096], [8.096, 9.241, 23.094], [9.846, -0.108, 23.525], [10.112, 5.357, 15.862], [2.698, 9.378, 19.301], [6.346, 6.791, 19.909], [0.977, 8.317, 19.462], [9.792, 6.825, 19.812], [8.096, 0.212, 21.707], [1.268, 4.816, 14.885], [6.474, 5.512, 18.428], [9.844, 7.95, 23.463], [3.072, 5.502, 18.165], [2.841, 6.847, 19.77], [8.097, 3.995, 23.094], [6.353, 1.507, 19.834], [9.844, 5.144, 23.523], [4.588, 1.532, 17.864], [1.096, 3.994, 23.1], [2.793, 1.503, 19.658], [6.344, 2.704, 23.465], [6.379, 9.288, 19.62], [1.096, 0.21, 21.706], [1.097, 5.459, 21.707], [2.844, 2.704, 23.47], [9.847, 6.578, 21.994], [4.587, 7.989, 21.511], [9.868, 2.074, 19.901], [4.594, 5.463, 21.706], [0.891, 4.785, 18.604], [0.746, 7.443, 17.676], [7.523, 3.74, 10.828], [5.079, 2.218, 15.444], [0.736, 2.309, 17.613], [4.574, 9.506, 13.791], [8.391, 4.451, 18.283], [9.741, 0.566, 15.613], [3.236, 0.255, 18.231], [8.287, 0.455, 16.49], [4.624, 9.554, 17.823], [1.706, 8.266, 15.623], [8.354, 4.086, 14.47], [9.946, 10.062, 12.484], [6.729, 8.163, 15.868], [3.012, 4.031, 19.568]]}, "run_times": ["melt and quench of 2 cells with the learned potential PET-MAD, 64 runs (158 atoms): 2,006 to 5,754 s each on 4 vCPUs (AMD EPYC, Intel Xeon).", "r²SCAN relaxation, 123 runs (158 atoms): 98 to 1,261 s each on 16 vCPUs (AMD EPYC, Intel Xeon).", "HSE06 single point, 4 runs (158 atoms): 378 to 661 s each on 16 vCPUs (AMD EPYC, Intel Xeon)."]}